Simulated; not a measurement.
{"series": "The residual resistivity of Cu (fcc) with Ta on sites of Cu", "what_changes": "their number", "about": "These values are gathered from the members' own records, and the series may have further members that aren't given here. A pair of members is compared in the methods that have both. The methods disagree on it if two put it in opposite orders, each by more than any stated margin, and it's otherwise too close to tell if one is within that margin. Signs are counted likewise. A percentage is null where the mean size is within the margin. Agreement between methods doesn't show that they're right.", "quantities": [{"quantity": "the residual resistivity, in µΩ·cm", "methods_and_checks": ["The Kubo–Greenwood formula on plane-wave DFT in VASP, with our own extrapolation from an added scattering rate η to none, in three random supercells of about 200 sites, with their atoms at rest after relaxations by a learned potential and then PBEsol. The cells' scatter leaves a value unsure by several per cent or more, in all the methods alike, so close members' order is unsure. We didn't calculate whether a crystal would hold so much disorder. We compared about 680 of our results with about 3 defects for each 100 sites, in PBEsol, with the dilute limit by another method and program, which they needn't match exactly. In hosts with ample carriers, about 530 defects with no spin gave a median of 0.99 times that limit, with four fifths between 0.78 and 1.22 times, and all between 0.3 and 2.5. Another 70 weak scatterers, whose limit is under 5 µΩ·cm, gave 0.8 to 2.3 times, and 34 that were run with spin 0.2 to 1.9. In semimetals and other hosts with few carriers, 46 gave 0.1 to 3.3 times. That leaves out the cases that we call unresolved and ten whose guests lay in another place, and no larger amount was compared. The functionals share these errors, so their spread is no bound on them. This method narrowly passed its lab check on crystals. r²SCAN (or PBEsol, for three with moments) was off by a factor of 1.32 on average, where our limit for passing is 1.35, against the measured residual resistivities of 21 crystals with 2 to 26% of vacancies or solutes. It gave 0.6 to 1.3 times the measured value, but 3.5 times for one nitride whose perfect crystal is unstable. It put in the right order all ten pairs that differ only in amount, and whose measured values differ by over 20%. None had interstitials or exchanged atoms, and none was of NiAl, TiN, Ru, Mo, Rh or Ir."], "members": [{"member": "2.9 for each 100 of all its sites", "r²SCAN": 36.2, "PBEsol": 36.5, "LDA": 36.8}, {"member": "5.8 for each 100 of all its sites", "r²SCAN": 85.2, "PBEsol": 85.0, "LDA": 85.0}, {"member": "12.0 for each 100 of all its sites", "r²SCAN": 123.0, "PBEsol": 122.0, "LDA": 121.0}], "agreement": {"margin": 2.0, "all methods": {"on_each_member's_sign": {"agree": 3, "disagree": 0}, "on_each_pair's_order": {"agree": 3, "disagree": 0}}, "PBEsol against r²SCAN": {"on_each_member's_sign": {"agree": 3, "disagree": 0}, "on_each_pair's_order": {"agree": 3, "disagree": 0}, "mean_difference": -0.3, "mean_absolute_difference_as_percent_of_the_mean_size": 0.6, "mean_absolute_difference_in_changes_between_members_as_percent_of_their_mean_size": 1.5}, "LDA against r²SCAN": {"on_each_member's_sign": {"agree": 3, "disagree": 0}, "on_each_pair's_order": {"agree": 3, "disagree": 0}, "mean_difference": -0.533, "mean_absolute_difference_as_percent_of_the_mean_size": 1.1, "mean_absolute_difference_in_changes_between_members_as_percent_of_their_mean_size": 3.0}}}]}